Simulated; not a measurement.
{"formula": "TbO2", "space_group": "Fm-3m", "property": "relaxed structure and ground state", "method": {"name": "LDA", "program": "dft", "in_general": "The crystal is relaxed with density functional theory in a plane-wave PAW code, using LDA, the local density approximation, with spin. DFT starts from a learned potential's guess (PET-MAD or PET-OMat) where that lies near the starting structure, and from the starting structure too where the guess goes far. A few collinear magnetic orders are tried wherever a moment survives, and the relaxation keeps the starting symmetry unless such an order lowers it. All this is at 0 K, for perfectly ordered crystals, without zero-point energy, spin–orbit coupling, a Hubbard U or long-range dispersion forces.", "caveats": ["Its PAW files were made for PBE, and in tests two programs' LDA formation energies typically differed by 0.01 eV per atom, and by 0.02 in oxides.", "Its ground states have the 4f electrons of Tb in the valence, without multiplets, so a moment is a spin moment alone."]}, "values": {"volume_Å3_per_atom": 11.71, "density_g_per_cm3": 9.03, "formation_energy_eV_per_atom": -3.499, "band_gap_eV": 0.73, "least_direct_gap_eV": 0.77, "magnetic_order": "antiferromagnetic", "net_spin_moment_μB_per_formula_unit": 0.0, "largest_atomic_spin_moment_μB": 6.21}, "structure": {"cell": {"a": 5.198}, "sites": [["Tb", "4a", 0, 0, 0], ["O", "8c", 0.25, 0.25, 0.25]], "relaxed_in": "LDA", "starting_structure": "a calculated one from the Materials Project", "before_relaxation": {"space_group": "Fm-3m", "cell": {"a": 5.472}, "sites": [["Tb", "4a", 0, 0, 0], ["O", "8c", 0.25, 0.25, 0.25]]}}, "notes_on_the_results": {"notes": ["Relaxed TbO₂: space group Fm-3m, 3 atoms in the primitive cell, 11.71 Å³ per atom, 9.03 g/cm³", "Neighbours: Tb has 8 O at 2.25 Å [TbO₈ cube]. O has 4 Tb at 2.25 Å. The shortest Tb–Tb distance is 3.68 Å.", "Formation energy: −3.499 eV per atom, from hcp Tb (space group P6_3/mmc, ferromagnetic in LDA) and O₂ molecules.", "Tb's 4f electrons are in the valence, without spin–orbit coupling or multiplets, so its moment is a spin moment alone.", "Magnetism: antiferromagnetic, with no net moment. Spins are opposed in half of the Tb–Tb pairs at 3.68 Å and in all at 5.20 Å. The spins form alternating (111) layers, 3.0 Å apart. The moments within atomic spheres, whose radii are about 0.4 of each atom's shortest bond and so grow with it, are Tb ±6.21, O ±0.12 μB.", "This is the lowest state found from five collinear starts. On the structure relaxed from parallel spins, rougher runs with fewer k-points give the states these energies in meV per Tb, by the share of Tb–Tb pairs that are opposed: this order (half at 3.68 Å and all at 5.20 Å), −41; 2/3 at 3.68 Å and 1/3 at 5.20 Å, −40; 2/3 at 3.68 Å and none at 5.20 Å, −35; 1/4 at 3.68 Å and half at 5.20 Å, −22; parallel, 0. With each relaxed and with the full k-points, this state lies 42 meV per Tb below parallel spins. In the rougher runs, another order has nearly this one's energy, and a gap in LDA that is about 0.5 eV narrower. In the list, the state at −35 is a metal.", "This order strains the crystal by up to 0.4%, which is averaged out in the structure above.", "Band gap (LDA): 0.73 eV, indirect. The least direct gap is 0.77 eV. That is in the zone of the magnetic cell, which is twice as large as the crystal's primitive cell and folds its bands."]}, "run_times": {"this_calculation": ["The learned potential PET-OMat, first guess at the structure, which DFT may not use (3 atoms): 10 s on 4 vCPUs (Intel Xeon).", "LDA single point, 10 runs (spin-polarised): from 2 s (3 atoms, 6×6×6 k-mesh) to 16 s (12 atoms, 128 k-points, light settings) on 4 vCPUs (Intel Xeon), summing to 64 s.", "LDA relaxation, 2 runs (spin-polarised): 11 s (3 atoms, 8×8×8 k-mesh, 6 steps) and 26 s (6 atoms, 256 k-points, 5 steps) on 4 vCPUs (Intel Xeon).", "LDA single point with band energies, 2 runs (6 atoms, 500 k-points, spin-polarised): 11 s (bands at 47 k-points) and 14 s (bands at 182 k-points) on 4 vCPUs (AMD EPYC).", "Together these used 9.1 vCPU-minutes."]}}